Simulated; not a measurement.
{"formula": "La2Si2O7", "space_group": "P-1", "property": "dielectric response", "method": {"name": "r²SCAN perturbation theory, at 0 K", "program": "dft", "known_error": "In our tests against measurements, in r²SCAN, electronic permittivities of main-group and closed-shell compounds were typically 4% too high (65 crystals), and static ones under 20 were 4% off (85, mostly measured at room temperature)."}, "notes": ["The indices and the reflectance, at normal incidence, hold well below the gap and above the vibrations, and the polarisability is by Clausius and Mossotti's relation. A single permittivity is a mean over directions, and the single index and the reflectance follow from the mean electronic permittivity. The principal indices are listed lowest first, and the birefringence is their spread.", "Tensors have x along a and y in the plane of a and b, and a Born tensor is that of the atom at its site's listed position, with a row for each direction of the field. An element's sites are numbered in the structure's order.", "The listed frequencies are harmonic, at Γ and transverse, with each degenerate set given once. Stability away from Γ wasn't calculated.", "The remaining notes are on the crystal's structure and ground state.", "A crystal with this formula and space group has been made, but this one began from another, predicted structure, and needn't have the same arrangement of atoms.", "The gap in r²SCAN is typically 20 to 30% too narrow, by our tests."], "caution": "The crystal's structure or ground state is in some doubt; see the notes after the results.", "structure": {"cell": {"a": 6.857, "b": 6.949, "c": 12.534, "alpha": 86, "beta": 90.03, "gamma": 89.63}, "sites": [["La", "2i", 0.0531, 0.17, 0.1201], ["La", "2i", 0.12, 0.4157, 0.3621], ["La", "2i", 0.3499, 0.6763, 0.1004], ["La", "2i", 0.3573, 0.2457, 0.629], ["Si", "2i", 0.1457, 0.3457, 0.8832], ["Si", "2i", 0.155, 0.8738, 0.3921], ["Si", "2i", 0.3731, 0.7587, 0.5962], ["Si", "2i", 0.4888, 0.8227, 0.8215], ["O", "2i", 0.0019, 0.5027, 0.8196], ["O", "2i", 0.0076, 0.8287, 0.078], ["O", "2i", 0.0229, 0.2663, 0.5645], ["O", "2i", 0.0843, 0.07, 0.3274], ["O", "2i", 0.2293, 0.5818, 0.6187], ["O", "2i", 0.2447, 0.4045, 0.9941], ["O", "2i", 0.2933, 0.7328, 0.3235], ["O", "2i", 0.2916, 0.9172, 0.5001], ["O", "2i", 0.3092, 0.7836, 0.9027], ["O", "2i", 0.3229, 0.276, 0.81], ["O", "2i", 0.368, 0.0146, 0.136], ["O", "2i", 0.3742, 0.3606, 0.2052], ["O", "2i", 0.3962, 0.8954, 0.6986], ["O", "2i", 0.4216, 0.3234, 0.4436]], "relaxed_in": "r²SCAN", "starting_structure": "a calculated one from the Open Quantum Materials Database"}, "values": {"static_permittivity": 14.2, "electronic_permittivity": 3.39, "ionic_permittivity": 10.8, "refractive_index": 1.84, "principal_refractive_indices": [1.827, 1.838, 1.862], "birefringence": 0.035, "reflectance_below_the_gap": 0.088, "electronic_polarisability_Å3_per_formula_unit": 15.8, "static_permittivity_tensor": [[13.7, 1.1, -0.9], [1.1, 12.5, 0.7], [-0.9, 0.7, 16.3]], "electronic_permittivity_tensor": [[3.43, -0.03, 0.05], [-0.03, 3.38, -0.01], [0.05, -0.01, 3.37]], "born_charges_e": [{"site": "La1", "mean": 4.02, "tensor": [[4.11, -0.09, 0.34], [-0.17, 4.21, 0.03], [0.27, 0.06, 3.74]]}, {"site": "La2", "mean": 4.08, "tensor": [[4.32, -0.16, 0.03], [-0.16, 3.96, 0.01], [0.09, -0.03, 3.97]]}, {"site": "La3", "mean": 4.11, "tensor": [[3.85, 0.14, 0.3], [0.15, 4.6, 0.02], [0.42, 0.09, 3.89]]}, {"site": "La4", "mean": 4.19, "tensor": [[4.13, -0.3, 0.25], [-0.2, 3.82, 0.06], [0.07, -0.05, 4.61]]}, {"site": "Si1", "mean": 3.24, "tensor": [[3.55, -0.17, -0.09], [-0.07, 2.88, -0.25], [-0.16, -0.12, 3.28]]}, {"site": "Si2", "mean": 3.27, "tensor": [[3.18, 0.06, -0.03], [-0.21, 3.56, -0.33], [0.17, -0.21, 3.07]]}, {"site": "Si3", "mean": 3.33, "tensor": [[3.46, 0.07, 0.05], [0.16, 3.24, 0.16], [-0.03, 0.06, 3.31]]}, {"site": "Si4", "mean": 3.36, "tensor": [[3.62, 0.06, -0.18], [0.05, 3.05, 0.1], [-0.08, 0.02, 3.4]]}, {"site": "O1", "mean": -2.18, "tensor": [[-1.94, 0.44, -0.38], [0.45, -2.31, 0.31], [-0.4, 0.21, -2.29]]}, {"site": "O2", "mean": -2.18, "tensor": [[-2.08, -0.31, -0.13], [-0.34, -2.54, 0.05], [-0.06, 0.09, -1.93]]}, {"site": "O3", "mean": -2.14, "tensor": [[-2.69, -0.26, 0.16], [-0.21, -1.98, 0.14], [0.11, 0.13, -1.75]]}, {"site": "O4", "mean": -2.07, "tensor": [[-1.32, 0.13, -0.11], [0.19, -2.85, 0.45], [-0.16, 0.46, -2.03]]}, {"site": "O5", "mean": -2.06, "tensor": [[-2.61, -0.21, 0.15], [-0.2, -2.27, 0.1], [0.22, 0.16, -1.31]]}, {"site": "O6", "mean": -2.1, "tensor": [[-1.89, -0.42, -0.14], [-0.46, -1.98, -0.27], [-0.13, -0.31, -2.44]]}, {"site": "O7", "mean": -2.12, "tensor": [[-2.43, -0.05, 0.16], [0.02, -2.14, -0.2], [0.17, -0.29, -1.79]]}, {"site": "O8", "mean": -1.97, "tensor": [[-1.74, 0.09, -0.65], [0.03, -1.76, 0.02], [-0.63, 0.11, -2.41]]}, {"site": "O9", "mean": -2.09, "tensor": [[-2.73, 0, 0.43], [-0.03, -1.31, 0.26], [0.37, 0.22, -2.23]]}, {"site": "O10", "mean": -2.2, "tensor": [[-2.39, 0.23, 0.32], [0.2, -1.31, -0.41], [0.31, -0.49, -2.89]]}, {"site": "O11", "mean": -2.15, "tensor": [[-2.3, -0.14, -0.24], [-0.07, -2.86, -0.35], [-0.29, -0.29, -1.3]]}, {"site": "O12", "mean": -2.11, "tensor": [[-2.02, 0.36, 0.19], [0.39, -2.46, 0.05], [0.12, 0.09, -1.85]]}, {"site": "O13", "mean": -2.06, "tensor": [[-1.38, 0.1, -0.46], [0.04, -2.12, -0.04], [-0.42, -0.05, -2.67]]}, {"site": "O14", "mean": -2.17, "tensor": [[-2.71, 0.42, 0.03], [0.41, -1.42, 0.09], [0.03, 0.16, -2.37]]}], "infrared_active_frequencies_cm-1": [49, 65, 80, 82, 104, 117, 123, 130, 138, 145, 161, 163, 173, 185, 186, 201, 204, 206, 220, 224, 233, 238, 242, 252, 260, 272, 274, 284, 314, 327, 349, 366, 384, 394, 426, 430, 440, 455, 472, 485, 496, 499, 512, 526, 533, 544, 570, 665, 691, 816, 829, 839, 862, 869, 901, 911, 922, 935, 938, 965, 975, 990, 1008], "permittivity_that_each_adds": [0.77, 0.3, 0.37, 0.32, 1.29, 0.8, 0.07, 0.08, 0.17, 0.27, 0.19, 0.12, 0.41, 0.71, 0.79, 0.52, 0.02, 0.05, 0.05, 0.34, 0.44, 0.19, 0.12, 0.06, 0.09, 0.48, 0.13, 0.01, 0.02, 0.05, 0.02, 0.01, 0.04, 0.04, 0.12, 0.01, 0.07, 0.08, 0.12, 0.04, 0.03, 0.04, 0.03, 0.03, 0.01, 0.02, 0.0, 0.03, 0.05, 0.1, 0.11, 0.06, 0.07, 0.03, 0.07, 0.02, 0.0, 0.09, 0.05, 0.08, 0.01, 0.03, 0.03], "other_optical_frequencies_cm-1": [52, 54, 73, 77, 83, 97, 100, 108, 113, 128, 139, 145, 150, 164, 169, 175, 179, 188, 200, 206, 213, 218, 227, 228, 235, 245, 252, 258, 268, 277, 297, 326, 333, 353, 360, 374, 384, 424, 430, 448, 461, 472, 491, 494, 513, 523, 530, 541, 554, 559, 670, 697, 818, 833, 855, 866, 869, 898, 913, 922, 938, 944, 954, 956, 983, 1012], "highest_polar_longitudinal_frequency_cm-1": 1060}, "measured": ["Measured on La2Si2O7 (phase not stated): refractive index 1.762 (at 589 nm, greatest principal value).", "Measured on La2Si2O7 (phase not stated): refractive index 1.752 (at 589 nm, least principal value)."], "ground_state": {"method": "r²SCAN", "program": "dft", "energy_above_hull_meV_per_atom": 17, "magnetic_order": "none"}, "notes_on_the_results": {"notes": ["Of the 10.8 that the ions add to the mean permittivity, 1.29 comes from the vibration at 104 cm⁻¹ (kinetic energy 60% La, 27% O and 13% Si). The lowest vibration that adds 0.1 or more is at 49 cm⁻¹ (75% La and 20% O), and adds 0.77. The polar vibrations' mean frequency, weighted by what each adds and taken over inverse squares, is 114 cm⁻¹.", "The lowest optical vibration's kinetic energy is 75% La and 20% O, and the highest one's 62% O and 38% Si.", "The structure's symmetry forbids piezoelectricity.", "The remaining notes are on the crystal's structure and ground state.", "The crystal lies 17 meV per atom above another structure of this formula, in space group P4_1."]}, "run_times": {"this_property": ["r²SCAN DFPT Γ-point phonons, permittivity and Born charges with their ground state (44 atoms, 16 k-points, further k-points of its own for the field's response): 2.2 min on 16 vCPUs (AMD EPYC)."]}}